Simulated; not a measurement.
{"formula": "MgAg2Sb", "space_group": "P4/mmm", "property": "plasma frequency and Fermi velocity", "method": {"name": "r²SCAN", "program": "The DFT code and BoltzTraP2 26.3.1", "known_error": "In our tests on 28 metals, its plasma frequencies missed the measured ones by 13% in the median and were mostly too high, most of all in the magnets Fe and FeSn, at 1.7 and 2.6 times the measured."}, "notes": ["BoltzTraP2 interpolated the bands from 231 irreducible k-points. The sums over the Fermi surface are at 300 K, without spin–orbit coupling. The plasma frequency is Drude's, unscreened. All electrons are taken to have one mean free path λ, which isn't calculated. Correlations that make electrons heavier are left out."], "values": {"plasma_frequency_eV": 6.09, "rms_fermi_velocity_1e5_m_per_s": 11.3, "resistivity_times_mean_free_path_1e-16_ohm_m2": 16.0, "lowest_plasma_frequency_eV": 5.73, "highest_plasma_frequency_eV": 6.76, "resistivity_times_mean_free_path_along_best_axis_1e-16_ohm_m2": 14.0, "resistivity_times_mean_free_path_along_worst_axis_1e-16_ohm_m2": 17.3}, "structure": {"cell": {"a": 4.236, "c": 4.432}, "sites": [["Mg", "1a", 0, 0, 0], ["Ag", "2e", 0, 0.5, 0.5], ["Sb", "1c", 0.5, 0.5, 0]], "relaxed_in": "r²SCAN", "starting_structure": "a calculated one from the Alexandria database"}, "ground_state": {"method": "r²SCAN", "program": "dft", "energy_above_hull_meV_per_atom": 104, "magnetic_order": "none"}, "notes_on_the_results": {"notes": ["The plasma frequency is 5.73 eV in the ab plane and 6.76 along c, with a root mean square of 6.09. On their own k-mesh, these sums have 0.22 states per eV and atom at the Fermi level.", "The resistivity times λ is 17.3 × 10⁻¹⁶ Ω m² in the ab plane and 14.0 along c, with a harmonic mean of 16.0."]}, "run_times": {"this_property": ["r²SCAN single point with band energies, 3 runs (4 atoms, 588 k-points): from 13 s (bands at 320 k-points) to 20 s (bands at 231 k-points) on 4 vCPUs (Intel Xeon), summing to 49 s.", "BoltzTraP2, band interpolation and Boltzmann transport, 2 runs (4 atoms, 5 bands): 11 s (100 irreducible k-points) and 13 s (231 irreducible k-points) on 4 vCPUs (AMD EPYC).", "Together these used 4.9 vCPU-minutes."]}}